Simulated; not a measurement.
{"material": "amorphous In₂₀Ge₁₄Se₅₀S₁₆", "nominal_atomic_percent": {"Ge": 14.0, "In": 20.0, "S": 16.0, "Se": 50.0}, "how_its_cells_were_made": "A learned potential (a NEP) cooled 6 melts of about 100 atoms (starting temperature 1200 K) at 0.7 K/ps, under 0.3 GPa, and another, PET-MAD, annealed them. VASP, in r²SCAN+rVV10 without spin, then relaxed each glass's atoms and volume at 0 K. The melts were cooled under a load, which was chosen to bring six trial glasses near their measured densities. So fast a quench leaves more disorder than a real glass has, and the composition may really crystallise or unmix.", "cells": 6, "density": {"method": "The volume that VASP's r²SCAN+rVV10 gave after the learned potential's quench.", "known_error": "It was about 4% under the measured density in 32 chalcogenide glasses and films.", "g_per_cm3": 4.55}, "thermal_conductivity": {"method": "Calculated by the harmonic theory of Allen and Feldman, in r²SCAN+rVV10 without spin, by our plane-wave PAW DFT code. That relaxed each cell's atoms again at its volume, to 0.003 eV/Å, and found its force constants by perturbation theory, at 300 eV and Γ. They were interpolated to 4×4×4 wavevectors, with the long-ranged forces of the Born charges. Those forces are left out in cell 1, where the filled and empty levels at that k-point, which may be a defect's, lie within 0.5 eV, and the levels there are smeared by 0.05 eV. A mode's diffusivity sums its couplings to the others by the heat flux, and we gave that sum's delta function a Gaussian's standard deviation of 0.45 to 0.46 meV, which is four spacings of the lower half of the modes. The modes have Bose–Einstein statistics, and the structure is frozen at every temperature. Anharmonicity, the long free paths of sound waves, any electrons' heat and a film's interfaces are left out.", "known_error": "It usually reads low, and it failed its check on changes. For about 35 chalcogenide glasses and films at room temperature, it gave a median of about 0.75 of the measured value, and 0.6 to 1.15 for eight in ten. Most bulk selenides read about 0.7, as did Ge₂Sb₂Te₅, the best-measured film, while one laboratory's films and two Te-rich glasses mostly read high. It followed the changes among bulk Ge–Ga–Se glasses, but among like tellurides it did worse than assuming none. Other temperatures are unchecked, and many such glasses soften or crystallise below 600 K.", "numerical_tests": "In tests on about ten chalcogenide cells, another k-point moved the value at 300 K by up to 4%, and the recommended 500 eV by about 1% at most. Leaving out the Born charges' forces lowered it by 2 to 6%. VASP's force constants, with our own sum, gave 7% more in one cell. Twice the atoms moved GeSe₂'s by −1 ± 3%.", "at_300_k_w_per_m_k": 0.168, "its_standard_error_over_the_cells": 0.004, "by_cell_at_300_k_w_per_m_k": {"1": 0.157, "2": 0.167, "3": 0.186, "4": 0.17, "5": 0.157, "6": 0.173}, "thermal_diffusivity_at_300_k_mm2_per_s": 0.123, "by_temperature_w_per_m_k": {"100 K": 0.149, "150 K": 0.16, "200 K": 0.164, "250 K": 0.167, "300 K": 0.168, "400 K": 0.17, "500 K": 0.17, "600 K": 0.171}}, "minimum_thermal_conductivity": {"method": "Cahill and Pohl's formula, for comparison, with the speeds of sound from Voigt's averages of VASP's r²SCAN+rVV10 elastic constants. For those a learned potential proposed how the ions follow a strain.", "known_error": "It reads high. For about 35 chalcogenides, the value at 300 K was a median 1.3 times the measured one, and 1.1 to 2.1 for eight in ten. Such cells' Young's moduli average about 14% under the measured ones, so the speeds are probably a little low.", "longitudinal_and_transverse_speeds_km_per_s": [2.63, 1.45], "at_300_k_w_per_m_k": 0.32, "at_high_temperature_w_per_m_k": 0.33}, "thermodynamics": {"method": "Our harmonic sums over the same r²SCAN+rVV10 modes of our DFT code, at constant volume.", "known_error": "They weren't checked against measurements. They leave out anharmonicity, expansion, the glass transition and the configurational entropy.", "heat_capacity_j_per_g_k": {"100 K": 0.214, "150 K": 0.258, "200 K": 0.281, "250 K": 0.294, "300 K": 0.301, "400 K": 0.31, "500 K": 0.313, "600 K": 0.316}, "vibrational_entropy_at_300_k_j_per_k_and_mole_of_atoms": 39.1, "zero_point_energy_mev_per_atom": 29.0}, "vibrations": {"method": "Our sums over the same harmonic r²SCAN+rVV10 modes and Allen–Feldman diffusivities of our DFT code, with the cells pooled. A participation ratio is 1 where all atoms share a mode's energy equally.", "known_error": "They weren't checked against measurements. In four cells of various glasses, VASP's wavenumbers agreed within about 5 cm⁻¹ (root mean square). So small a cell describes the lowest band poorly, and overstates a localised mode's participation ratio.", "columns": ["per cent of the modes", "their mean diffusivity in mm²/s", "per cent of the conductivity at 300 K", "their mean participation ratio at Γ", "per cent of the infrared intensity at Γ, by the Born charges of cells 2, 3, 4, 5 and 6"], "by_wavenumber_per_cm": {"0 to 50": [13.7, 0.331, 39.3, 0.39, 2.0], "50 to 100": [24.1, 0.175, 36.2, 0.42, 6.3], "100 to 150": [15.9, 0.087, 11.7, 0.3, 10.1], "150 to 200": [14.4, 0.052, 6.2, 0.19, 19.1], "200 to 250": [12.8, 0.039, 3.9, 0.15, 19.0], "250 to 300": [9.4, 0.026, 1.8, 0.08, 17.5], "300 to 350": [4.6, 0.017, 0.6, 0.06, 10.1], "350 to 400": [4.1, 0.013, 0.4, 0.04, 13.2], "400 to 450": [1.0, 0.006, 0.0, 0.03, 2.6]}}, "dielectric_response": {"method": "Perturbation theory in r²SCAN+rVV10 by our DFT code, on one shifted k-point, with the ions' part from the harmonic modes at Γ. One soft mode can dominate that part in a cell, so these are medians over cells 2, 3, 4, 5 and 6.", "known_error": "These weren't checked against measurements, and defect levels in a quenched cell's gap can inflate them. In 99 chalcogenide cells the electronic constant was a median 6% above that of a method in VASP, and the static one 9%. In cells 2 and 6, the program warned that the k-points may be too few for this response.", "electronic_dielectric_constant": 6.98, "static_dielectric_constant": 13.5, "mean_born_charges_e": {"Ge": 2.58, "In": 3.04, "S": -1.7, "Se": -1.38}}, "run_times": ["r²SCAN+rVV10 relaxation, perturbation theory and Allen–Feldman sums in our DFT code (100 atoms): 883 s on 16 vCPUs (AMD EPYC).", "r²SCAN+rVV10 relaxation, perturbation theory with a field and Allen–Feldman sums in our DFT code, 5 runs (100 atoms): 843 to 1,035 s each on 16 vCPUs (AMD EPYC)."]}